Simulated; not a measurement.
{"material": "amorphous Ge₂₃Si₅Te₆₂Se₁₀", "family": "infrared chalcogenide glasses", "design": {"base": "Te", "second": "Se", "second_percent": 10, "third": "Ge", "third_percent": 23, "fourth": "Si", "fourth_percent": 5}, "nominal_atomic_percent": {"Ge": 23.0, "Se": 10.0, "Si": 5.0, "Te": 62.0}, "method": "One cell of this glass, which learned potentials quenched from the melt and DFT then relaxed. One cell's values scatter about the glass's. The melts were cooled under a load, which was chosen to bring six trial glasses near their measured densities. So fast a quench leaves more disorder than a real glass has, and the composition may really crystallise or unmix. VASP then calculated the cells in r²SCAN+rVV10 at one k-point, without spin. A cell counts as relaxed if no force is over 0.15 eV/Å. A learned potential proposes how the ions follow a strain or a field, and directions in which it slides are pinned. That can leave one cell's modulus a fifth too high. The moduli are Voigt's averages, an upper bound. Neighbours are counted within 0.4 Å of the sum of their covalent radii but not across four-membered rings, and their means are over the atoms. The mean bond length averages each kind of bond's median. The formation energy is from the elements' crystals and molecules, whose runs had their own cutoff and k-meshes, with no correction. The electrons' responses are plain r²SCAN's. The spectrum is of independent electrons on a finer mesh, with the empty bands raised by HSE06's shift. Tauc's line is fitted where α is 100,000 to 400,000 per cm. The index is at 1550 nm, from that spectrum alone. The index leaves out the defects' absorption, below the Tauc gap or under 0.25 eV in r²SCAN. A nearly gapless cell's index can be a fifth from the others'.", "check_against_measurements": {"summary": "Against measurements on chalcogenide films and glasses, this method's mean error, and its root-mean-square error in a change, were: density 3% low and 4% (32 cases, and 1 with no value); Young's modulus 14% low and 20% (32 cases); index 7% high and 11% (18 cases); dielectric constant κ 4% high and 24% (8 cases, and 2 with no value); Tauc gap 22% low and 29% (27 cases). Over amorphous materials of all sorts, they were 1% high and 2% for 50 bond lengths, and 1% high and 13% for 53 coordination numbers. Between like materials the Tauc gap did no better than predicting no change. There were too few cases to judge dielectric constant κ. No formation energy or thermal conductivity was compared.", "properties": {"density": {"bar": "met", "least_change_taken_as_resolved": "10%"}, "Young's modulus": {"bar": "missed, with an error in a change of 20%, against a bar of 13% and 44% for predicting no change", "least_change_taken_as_resolved": "22%"}, "refractive index": {"bar": "missed, with an error in a change of 11%, against a bar of 3.5% and 22% for predicting no change", "least_change_taken_as_resolved": "13%"}, "mean bond length": {"bar": "missed, with an error in a change of 2.7% among films, against a bar of 2% and 22% for predicting no change", "least_change_taken_as_resolved": "4%"}, "mean coordination number": {"bar": "missed, with an error in a change of 13% (15% among films), against a bar of 10% and 69% for predicting no change", "least_change_taken_as_resolved": "17%"}}, "failed": {"Tauc gap, between like materials": "an error in a change of 29%, against a bar of 9% and 24% for predicting no change"}}, "atoms_in_the_cell": {"Ge": 23, "Se": 10, "Si": 5, "Te": 62}, "density_g_per_cm3": 5.21, "youngs_modulus_gpa": 20.468, "mean_coordination": 2.58, "mean_bond_length_angstrom": 2.619, "formation_energy_ev_per_atom": 0.011, "static_dielectric_constant": 22.033, "refractive_index": 4.106, "tauc_gap_ev": 0.634, "bulk_modulus_gpa": 15.833, "shear_modulus_gpa": 7.967, "electronic_dielectric_constant": 13.521, "hse06_gap_between_levels_at_gamma_ev": 0.877, "failures": [], "structure_from_the_learned_potential": {"cubic_cell_side_angstrom": 14.923, "positions_angstrom": {"Ge": [[13.843, 7.64, 2.237], [8.208, 7.713, 10.66], [3.996, 12.381, 10.27], [2.126, 6.014, 0.367], [13.338, 13.379, 0.669], [6.745, 13.312, 0.961], [5.941, 8.325, 3.563], [3.47, 8.109, 5.723], [6.568, 0.374, 7.718], [7.737, 4.192, 12.127], [7.997, 6.296, 13.454], [2.181, 4.445, 8.332], [10.564, 10.614, 9.15], [4.974, 5.542, 10.318], [13.587, 10.894, 0.51], [4.721, 1.757, 10.151], [0.829, 11.192, 8.006], [4.678, 2.767, 1.61], [7.587, 13.428, 4.749], [10.745, 8.834, 14.395], [1.884, 6.919, 8.949], [10.891, 11.795, 12.726], [1.766, 0.444, 1.313]], "Se": [[7.076, 1.062, 9.898], [13.584, 5.059, 10.765], [3.81, 1.02, 0.187], [9.077, 10.444, 13.306], [0.519, 0.409, 8.227], [1.759, 3.152, 10.303], [0.788, 3.652, 6.548], [6.241, 12.012, 11.045], [5.015, 12.032, 14.741], [1.827, 6.848, 11.361]], "Si": [[14.274, 2.304, 7.722], [13.617, 14.474, 9.285], [13.085, 3.049, 9.711], [5.567, 13.245, 12.86], [0.805, 4.803, 11.56]], "Te": [[5.535, 13.985, 3.24], [2.538, 10.341, 10.993], [4.57, 6.237, 4.276], [11.511, 14.661, 7.828], [12.725, 5.297, 6.861], [14.297, 12.23, 10.051], [8.612, 11.248, 3.884], [9.341, 0.423, 4.744], [13.184, 1.085, 11.293], [11.267, 1.412, 1.753], [1.809, 11.52, 13.37], [0.988, 2.545, 2.634], [13.309, 2.683, 0.203], [12.931, 14.447, 3.025], [5.218, 3.502, 12.292], [1.569, 13.83, 5.026], [4.539, 10.24, 4.646], [6.332, 8.876, 1.046], [11.177, 13.96, 14.157], [7.228, 14.867, 13.791], [0.875, 7.717, 5.438], [10.647, 3.507, 9.235], [8.401, 8.095, 4.52], [10.22, 12.847, 10.419], [13.617, 6.929, 14.574], [0.756, 9.632, 1.713], [3.379, 12.699, 7.713], [7.425, 2.04, 5.889], [3.959, 0.514, 7.472], [12.291, 5.249, 4.069], [11.679, 10.167, 2.038], [8.258, 9.424, 8.706], [9.77, 4.09, 3.813], [12.17, 8.874, 10.156], [14.415, 12.136, 5.783], [11.717, 8.821, 5.751], [10.22, 6.946, 12.173], [9.859, 2.68, 11.906], [12.593, 1.57, 5.981], [4.666, 5.247, 0.806], [2.071, 8.707, 14.35], [10.792, 7.055, 7.717], [2.084, 13.034, 2.442], [3.45, 2.439, 3.91], [1.014, 5.907, 2.768], [8.295, 5.564, 5.601], [1.193, 3.871, 13.86], [7.601, 5.359, 9.59], [4.687, 4.003, 7.891], [11.341, 11.421, 6.78], [3.517, 14.448, 11.844], [6.244, 7.959, 12.362], [8.841, 3.284, 0.097], [12.94, 10.098, 12.904], [11.778, 5.131, 0.628], [4.052, 8.221, 8.329], [7.294, 12.876, 7.267], [9.185, 12.488, 1.511], [14.792, 8.381, 8.008], [7.213, 2.2, 2.083], [0.106, 0.012, 14.271], [8.317, 6.912, 1.048]]}}, "structure_relaxed_by_dft": {"cubic_cell_side_angstrom": 14.964, "positions_angstrom": {"Ge": [[13.82, 7.879, 2.523], [8.135, 7.941, 10.857], [3.674, 12.349, 10.45], [2.383, 5.552, 0.179], [13.271, 13.514, 0.359], [6.894, 13.19, 0.785], [6.055, 8.394, 3.654], [3.702, 8.204, 5.933], [6.542, 0.2, 7.723], [7.789, 4.267, 12.174], [7.899, 6.34, 13.576], [2.12, 4.605, 8.234], [10.617, 10.676, 8.913], [4.914, 5.51, 10.35], [14.156, 11.115, 0.304], [4.728, 1.672, 10.149], [0.776, 11.284, 8.149], [4.805, 2.563, 1.63], [7.692, 13.297, 4.638], [10.322, 9.29, 14.376], [1.782, 7.033, 8.95], [10.877, 12.1, 12.556], [1.701, 0.419, 1.242]], "Se": [[7.082, 0.985, 9.884], [13.517, 5.108, 10.736], [3.758, 0.964, 0.155], [8.935, 10.824, 12.938], [0.508, 0.527, 8.207], [1.719, 3.237, 10.145], [0.679, 3.811, 6.492], [6.021, 12.025, 10.916], [5.263, 11.826, 14.609], [1.663, 6.884, 11.349]], "Si": [[14.26, 2.393, 7.665], [13.685, 14.595, 9.302], [13.036, 3.123, 9.646], [5.548, 13.229, 12.814], [0.718, 4.819, 11.428]], "Te": [[5.661, 13.805, 3.051], [2.27, 10.37, 11.475], [4.716, 6.299, 4.469], [11.569, 14.747, 7.86], [12.488, 5.452, 6.907], [14.444, 12.431, 10.258], [8.944, 11.254, 3.708], [9.358, 0.325, 4.837], [13.272, 1.204, 11.27], [11.264, 1.563, 1.772], [1.663, 11.361, 14.036], [1.111, 2.417, 2.91], [13.227, 2.96, 0.287], [12.884, 14.472, 2.792], [5.324, 3.427, 12.262], [1.798, 13.742, 4.967], [4.653, 10.322, 4.752], [6.474, 8.778, 1.128], [11.123, 14.277, 13.971], [7.204, 14.872, 13.745], [1.197, 7.565, 5.516], [10.561, 3.446, 9.226], [8.469, 8.241, 4.693], [10.291, 12.968, 10.134], [13.509, 7.258, 14.883], [1.574, 8.459, 2.23], [3.234, 12.638, 7.853], [7.284, 1.833, 5.837], [3.931, 0.412, 7.49], [12.136, 5.624, 4.102], [12.656, 10.282, 2.8], [8.188, 9.546, 8.825], [9.735, 4.176, 4.117], [12.151, 8.801, 9.861], [14.578, 12.267, 5.915], [11.875, 9.065, 5.311], [10.176, 7.204, 12.419], [9.89, 2.739, 11.918], [12.624, 1.616, 5.921], [4.88, 5.013, 0.757], [2.26, 8.136, 14.507], [10.572, 7.233, 7.818], [1.824, 12.976, 2.316], [3.675, 2.208, 3.973], [1.19, 5.493, 2.489], [8.378, 5.775, 5.932], [1.176, 3.733, 13.654], [7.595, 5.541, 9.75], [4.653, 4.107, 7.888], [11.477, 11.552, 6.601], [3.432, 14.465, 11.964], [6.213, 8.137, 12.62], [8.835, 3.392, 0.182], [12.678, 10.223, 13.157], [11.623, 5.331, 0.622], [4.042, 8.336, 8.546], [7.205, 12.729, 7.132], [9.389, 12.584, 1.357], [14.729, 8.381, 7.764], [7.322, 1.95, 2.024], [0.031, 0.263, 14.256], [8.114, 6.377, 1.2]]}}, "run_times": ["melt and quench on a learned NEP in LAMMPS, and an anneal on PET-MAD-S 1.6, 6 runs (100 atoms): 1,268 to 1,319 s each on 4 vCPUs (AMD EPYC).", "r²SCAN+rVV10 relaxation in VASP, 6 runs (100 atoms): 1,174 to 2,327 s each on 16 vCPUs (AMD EPYC, Intel Xeon).", "r²SCAN response to a field in VASP, 4 runs (100 atoms): 1,383 to 4,339 s each on 16 vCPUs (AMD EPYC, Intel Xeon).", "r²SCAN+rVV10 force constants in VASP, 4 runs (100 atoms): 738 to 1,265 s each on 16 vCPUs (AMD EPYC).", "r²SCAN+rVV10 elastic constants in VASP, 6 runs (100 atoms): 805 to 2,153 s each on 16 vCPUs (AMD EPYC, Intel Xeon).", "HSE06 levels in VASP, 4 runs (100 atoms): 195 to 296 s each on 16 vCPUs (AMD EPYC, Intel Xeon).", "r²SCAN optical spectrum in VASP, 4 runs (100 atoms): 422 to 807 s each on 16 vCPUs (AMD EPYC, Intel Xeon)."]}